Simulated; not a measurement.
{"formula": "RhSb2", "space_group": "P2_1/c", "property": "doping limits", "method": {"name": "r²SCAN supercells of the charged native defects, at one k-point, corrected for their size, and set against HSE06's band edges", "program": "VASP 6.6.1, with our DFT code for the band edges and the permittivity, and pydefect 0.10.1 for the correction", "known_error": "Where two crystals' limits differed by 0.75 eV or more, the one with the lower value had reached the higher measured carrier density in 26 of 26 p-type pairs, mostly against three oxides, and 36 of 47 n-type ones, and in wide gaps the limits can be too hopeful by 0.7 eV or more."}, "notes": ["A limit is the Fermi level at which the first of these native defects costs nothing, and says nothing of whether a dopant dissolves or is shallow."], "caution": "Some of these results are doubtful; see the notes after them.", "structure": {"cell": {"a": 6.661, "b": 6.606, "c": 6.738, "beta": 116.21}, "sites": [["Rh", "4e", 0.2288, -0.0001, 0.2133], ["Sb", "4e", 0.1552, 0.1378, 0.8252], ["Sb", "4e", 0.349, 0.6357, 0.1274]], "relaxed_in": "r²SCAN", "starting_structure": "a measured one from the Crystallography Open Database"}, "values": {"host_band_gap_eV": 0.12, "p_type_limit_above_valence_band_eV": -0.78, "n_type_limit_below_conduction_band_eV": -1.24, "growth_for_these_limits": "the best for each doping", "are_only_lower_bounds": true}, "ground_state": {"method": "r²SCAN", "program": "our DFT code", "energy_above_hull_meV_per_atom": 0, "magnetic_order": "none"}, "notes_on_the_results": {"notes": ["The limits are from vacancies of Rh and Sb; the vacancy of a whole Sb₂ group; interstitial Rh and Sb; the antisites Rh on Sb and Sb on Rh. Net charges are in brackets, with any spin. The elements' usual charges are no guide here, so each is taken with its electrons paired at growing charges of both signs, up to one that is too great for it, and beyond 4 only as far as its ions' full charges lead. Unpaired electrons are tried where one of those states has a level for them. A listed state needn't be the defect's stable one anywhere in the gap, and at a high charge may include carriers that the host traps beside it. A defect that rebuilds its bonds in a way that wasn't calculated may cost less, which would make a limit too hopeful. No group was calculated as an interstitial. The supercell has 48 atoms, and its images lie 9.7 Å apart. There, at one mean-value k-point, away from Γ, VASP relaxed 83 defect structures with PBEsol, and then, with r²SCAN, each defect's best at each charge that it held. A relaxation stops, often at its first step in the second functional, once it is predicted to gain under 4 meV more in the first or 8 meV in the second, and that gain is counted. One that runs out of steps may have up to 50 meV left. The size correction (after Kumagai and Oba) uses a static permittivity of 32 to 35 by axis, from our DFT code's perturbation theory with r²SCAN. That functional gives this crystal a direct gap of only 0.18 eV, so the permittivity is a rough one, from a coarse k-mesh that avoids the points of high symmetry.", "Aligned by the mean electrostatic potential, HSE06's valence-band top lies 0.16 eV below r²SCAN's, and its conduction-band bottom 0.11 eV below r²SCAN's, whose gap is 0.07 eV with the supercell's settings. Spin–orbit coupling is left out, and may narrow that gap by up to a few tenths of an eV. The chemical potentials are bounded by the crystal's competing phases, calculated in our DFT code with r²SCAN at 0 K. Any lower form of its own formula is ignored.", "p-type limit: −0.78 eV, counted from the valence-band top into the gap, and so inside the band. Only with the Fermi level there would interstitial Rh (3+) cost nothing. This is in the growth that favours p-type doping most, with chemical potentials, counted from the elements at 0 K, of −1.00 eV for Rh and −0.26 eV for Sb, in equilibrium with solid RhSb₃ from the Materials Project.", "In that growth, with the Fermi level at the valence-band top, the formation energies, in the order in which the donors would pin it, are 2.34 eV for interstitial Rh (3+), 2.11 eV for interstitial Rh (2+, spin 1/2), 1.43 eV for interstitial Rh (+), 4.51 eV for interstitial Sb (3+), 4.59 eV for interstitial Sb (2+, spin 1/2) and 4.91 eV for interstitial Sb (+). Where a defect costs more at a greater charge, by these energies it never takes that charge with the Fermi level in the gap. Interstitial Rh (3+) has 5 Sb at 2.47 to 2.70 Å and 2 Rh at 2.88 to 2.95 Å.", "n-type limit: −1.24 eV, counted from the conduction-band bottom into the gap, and so inside the band. Only with the Fermi level there would the Sb₂ vacancy (4−) cost nothing. This is in the same growth.", "In that growth, with the Fermi level at the conduction-band bottom, the formation energies, in the order in which the acceptors would pin it, are 4.95 eV for the Sb₂ vacancy (4−), 2.54 eV for the Rh vacancy (2−, spin 1/2), 3.14 eV for Rh on Sb (2−), 1.94 eV for interstitial Rh (−), 2.41 eV for the Rh vacancy (−), 2.50 eV for the Sb vacancy (−) and 2.91 eV for Rh on Sb (−, spin 1/2). Where a defect costs more at a greater charge, by these energies it never takes that charge with the Fermi level in the gap. Around the Sb₂ vacancy (4−), its 6 nearest Rh (at first 3.29 to 3.42 Å away) move about 0.1 Å outwards, and its 7 nearest Sb (at first 3.40 to 3.88 Å away) move about 0.1 Å inwards, counted from where the group's middle was.", "The Rh vacancy (+), the Sb vacancy (+), the Sb₂ vacancy (2+), the Sb₂ vacancy (+), Rh on Sb (2+), Rh on Sb (+), Sb on Rh (2+), Sb on Rh (+) and the Sb₂ vacancy (2−) are left out, since each doesn't hold that charge here, and takes electrons from the valence band or from distant atoms. The Rh vacancy (3−), the Sb vacancy (3−), the Sb vacancy (2−), interstitial Rh (3−), interstitial Rh (2−), interstitial Sb (−), interstitial Sb (3−), interstitial Sb (2−), Rh on Sb (4−), Rh on Sb (3−), Sb on Rh (2−) and Sb on Rh (−) are left out, since each doesn't hold that charge here, and gives electrons to the conduction band or to distant atoms. Whether a defect holds a charge was tested only in PBEsol or r²SCAN, so a state that is left out might be held with the Fermi level between r²SCAN's band edge and HSE06's. The p-type limit lies beyond r²SCAN's own band edge, so such a state could pin the Fermi level sooner. A hole or an electron in a wide orbital that is made of a band's own states is taken to move with that band's edge from r²SCAN to HSE06. The formation energies above include that change, which is 0.32 eV for interstitial Rh (3+), 0.16 eV for interstitial Rh (2+, spin 1/2) and −0.11 eV for the Rh vacancy (2−, spin 1/2). Far inside a band, a charge state that wasn't calculated can form first. So may one that the defect doesn't hold at the band's edge. Such a limit can therefore be too hopeful, by up to about 1 eV.", "A separate study of the Sb vacancy found a state at a charge of −3 that isn't counted here. In the same growth it would put the n-type limit at −1.01 eV, so the one that is given may be too hopeful.", "The remaining notes are on the crystal's structure and ground state.", "In r²SCAN, a gap as narrow as this crystal's is often half the real one, or less."]}, "run_times": {"this_property": ["Our DFT code, r²SCAN single point, 2 runs (12 atoms): 11 s (32 k-points) and 26 s (144 k-points) on 4 vCPUs (AMD EPYC).", "Our DFT code, r²SCAN single point with band energies, 2 runs (12 atoms, 96 k-points): 9 s (bands at 56 k-points) and 18 s (bands at 155 k-points) on 16 vCPUs (AMD EPYC).", "Our DFT code, r²SCAN single point with band energies, 3 runs (12 atoms): from 13 s (72 k-points, bands at 4 k-points) to 20 s (96 k-points, bands at 20 k-points) on 4 vCPUs (AMD EPYC), summing to 51 s.", "Our DFT code, HSE06 single point with band energies, 3 runs (12 atoms, 64 k-points): from 4.1 min (bands at 5 k-points) to 5.5 min (bands at 7 k-points) on 16 vCPUs (AMD EPYC), summing to 14 min.", "Our DFT code, r²SCAN DFPT permittivity and Born charges with their ground state (12 atoms, 36 k-points): 4.1 min on 16 vCPUs (AMD EPYC).", "Our DFT code, r²SCAN DFPT Γ-point phonons with their ground state (12 atoms, 36 k-points): 15 min on 16 vCPUs (AMD EPYC).", "pydefect, finite-size charge corrections, 98 runs: 2 to 4 s each on 4 vCPUs, summing to 4.0 min.", "Its runs, timed or not, include those on the perfect crystal, and any on an element, but not those behind its hull of competing phases."]}}